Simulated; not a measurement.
{"formula": "Ag3Hg2In3Te8", "space_group": "P-4", "property": "surface energy and band edges", "of": {"face": "(1 0 2)", "terminations": ["Ag2HgInTe4, with AgHgIn2Te4 at 2.28 Å beneath it as cut", "AgHgIn2Te4, with Ag2HgInTe4 at 2.28 Å beneath it as cut"]}, "method": {"name": "r²SCAN+rVV10 on a slab", "program": "dft"}, "notes": ["Those differ slightly, which adds to the error of any difference between the runs, and can by itself fail a check.", "The slab's two sides differ, so its energy and stress are their means, and any pair of numbers is in the order of the terminations.", "The slab is bare and stoichiometric. A learned potential (PET-OMat) chose its cut.", "The values leave out spin–orbit coupling.", "The remaining notes are on the crystal's structure and ground state.", "The ground state's band edges weren't searched for again with spin–orbit coupling, so its gap with that may be too wide. The ground state's two gaps alone don't show whether spin–orbit coupling has inverted the bands.", "r²SCAN+rVV10 puts Cu's and Ag's filled d levels too high, so such a compound's gap is typically 0.6 to 1.1 eV too narrow, and can close.", "With spin–orbit coupling a gap in r²SCAN+rVV10 is usually too narrow, unless the bands are inverted, so it needn't be nearer the real one than the gap without."], "caution": "Some of these results are doubtful; see the notes after them.", "values": {"mean_surface_energy_J_per_m2": null, "ionisation_energy_eV": null, "electron_affinity_eV": null}, "structure": {"cell": {"a": 6.488, "c": 12.83}, "sites": [["Ag", "1a", 0, 0, 0], ["Ag", "2g", 0, 0.5, 0.2454], ["Hg", "1b", 0, 0, 0.5], ["Hg", "1d", 0.5, 0.5, 0.5], ["In", "1c", 0.5, 0.5, 0], ["In", "2g", 0, 0.5, 0.7504], ["Te", "4h", 0.2463, 0.2478, 0.1237], ["Te", "4h", 0.2452, 0.747, 0.3711]], "relaxed_in": "r²SCAN+rVV10", "starting_structure": "a calculated one from the Materials Project", "slab": {"atoms": 80, "thickness_A": 22.8, "surface_cell": {"a": 6.49, "b": 18.25, "gamma": 90.0}}}, "ground_state": {"method": "r²SCAN+rVV10", "program": "dft", "energy_above_hull_meV_per_atom": 3, "magnetic_order": "none"}, "notes_on_the_results": {"notes": ["As cut, the slab has an electric field inside, from a polar cut or from charge that passes between its sides, and it wasn't relaxed. Another termination of this face needn't have one. Such a field tilts a slab's levels, and makes its energy depend on its thickness. So its figures are unreliable, and none is given as a value.", "The cut breaks 2.5 Ag–Te (2.77 Å), 2.5 In–Te (2.81 Å) and 1.7 Hg–Te (2.82 to 2.83 Å) bonds per nm², for the two new faces together."], "on_the_method": {"known_error": "None applies, since it gives no value."}}, "run_times": {"this_property": ["The learned potential PET-OMat, first guess at the structure, which DFT may not use (16 atoms): 8 s on 4 vCPUs (Intel Xeon).", "The learned potential PET-OMat, screening and relaxations of candidate slabs, 4 runs (at most 128 atoms): from 52 s (1 face) to 6.6 min (13 faces) on 16 vCPUs (AMD EPYC), summing to 10 min.", "r²SCAN+rVV10 single point, 19 runs: from 34 s (16 atoms, 486 k-points) to 11 min (80 atoms, 27 k-points, cell with vacuum) on 16 vCPUs, summing to 75 min.", "r²SCAN+rVV10 single point (16 atoms, 9 k-points, cell with vacuum): 22 s on 4 vCPUs (AMD EPYC).", "r²SCAN+rVV10 single point, 4 runs (16 atoms): from 33 s (75 k-points) to 96 s (60 k-points) on 4 vCPUs, summing to 4.0 min.", "r²SCAN+rVV10 single point (16 atoms, 25 k-points, cell with vacuum): 4 s on one H100 GPU.", "r²SCAN+rVV10 single point, 2 runs (48 atoms, cell with vacuum): 64 s (12 k-points) and 6.3 min (10 k-points) on 16 vCPUs.", "r²SCAN+rVV10 relaxation in a fixed cell (16 atoms, 16 k-points, cell with vacuum, 4 steps): 3.2 min on 4 vCPUs (AMD EPYC 7R13).", "r²SCAN+rVV10 relaxation in a fixed cell, 2 runs (48 atoms, cell with vacuum): 2.4 min (8 k-points, 6 steps) and 4.6 min (6 k-points, 7 steps) on 16 vCPUs (AMD EPYC).", "r²SCAN+rVV10 relaxation in a fixed cell, 4 runs (cell with vacuum): from 72 s (32 atoms, 16 k-points, 6 steps) to 6.9 min (80 atoms, 8 k-points, 6 steps) on 16 vCPUs (Intel Xeon), summing to 20 min.", "r²SCAN+rVV10 single point with band energies, 4 runs: from 9 s (16 atoms, 75 k-points, bands at 1 k-point) to 12 min (80 atoms, 27 k-points, bands at 11 k-points, cell with vacuum) on 16 vCPUs (Intel Xeon), summing to 24 min.", "r²SCAN+rVV10 single point with band energies (16 atoms, 54 k-points, bands at 1 k-point): 43 s on 4 vCPUs (Intel Xeon).", "HSE06 single point (16 atoms, 54 k-points): 58 s on 32 vCPUs (AMD EPYC).", "HSE06 single point (16 atoms, 54 k-points): 2.8 min on 32 vCPUs (Intel Xeon).", "HSE06 single point with band energies (16 atoms, 54 k-points, bands at 5 k-points): 68 s on 32 vCPUs (AMD EPYC).", "HSE06 single point, 3 runs (cell with vacuum): from 44 s (16 atoms, 9 k-points) to 54 min (48 atoms, 8 k-points) on 16 vCPUs (Intel Xeon), summing to 60 min.", "Together these used 57 vCPU-hours and 4 s of an H100.", "These runs were for 6 cuts of its faces together."]}}